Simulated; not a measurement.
{"step": "MoN(PF3)3* → MoN(PF3)2* + PF3*", "face": "β-Mo₂N(001)", "about": "Part of a network of reactions for the thermal atomic layer deposition of Mo2N on itself. The slab was cut from the crystal at rev-vdW-DF2's lattice (a = 4.244, c = 7.987 Å), and is 10.3 Å thick, with its lowest 67% of atoms held and Mo and N outermost. In rev-vdW-DF2 it had the lowest surface energy of 12 endings with the film's own formula, of 8 low-index faces that aren't polar, each in its smallest cell. In rev-vdW-DF2's tests of this slab with Cl, CO and an adatom, a finer k-mesh than the energies' moved an energy of adsorption by up to 0.03 eV (1.3%), a wider cell (where the site was the same) by 0.01 eV (0.4%), and more held layers by 0.01 eV (0.6%), where the percentages are of those energies' mean size. In rev-vdW-DF2 3.5% of the bulk crystal's phonon modes are imaginary, down to 125i cm⁻¹, so it may distort, though this slab didn't. By that functional's static energies this ending would take up more N wherever the film is stable, so a lone fragment here binds to a face that would probably be partly covered. Vibrations are taken on a rigid slab, so by the reduced mass the stretch of a bond to one of its N, other than H's, can be a quarter or more too low. The film is taken to be this form of the crystal, though it may grow in another, or be amorphous.", "method": "Plane-wave PAW DFT in our DFT code. rev-vdW-DF2 made the structures and vibrations, from starts that learned potentials proposed, and r²SCAN+rVV10, optB88-vdW and RPBE are single points on those structures. optB88-vdW is close kin to rev-vdW-DF2, so their agreement shows little, and RPBE has no dispersion, so it binds large fragments too weakly. A star marks what is adsorbed. Each fragment is alone in its cell on a clean face, where a film that grows is crowded and rough. Energies are electronic, with no zero-point energy unless they say so. The slab is Mo108N54, with its lowest 108 atoms held, in a cell of 1.62 nm² by 27.5 Å, with a dipole correction. Its k-mesh is 2×2 shifted for structures and 2×2 shifted for energies, which are extrapolated from a Gaussian smearing of 0.2 eV. Each energy had a search for lower electronic states. rev-vdW-DF2's also tested for a magnet, and the other methods have spin only where it found one. Wavenumbers are with the slab held still, so by the reduced mass the stretch of a bond to one of its atoms is too low, by up to about half where that atom is much the lighter. Reactants and products are each at their lowest found, and apart, from runs that aren't among those timed here. Atoms count as bonded within 1.22 times the sum of their covalent radii plus 0.1 Å, and hollows of different stacking aren't told apart.", "search": "The learned potential PET-MAD began 18 scans and 40 guesses with the bonds half made, and refined the lowest, which it also tried at 24 other places. Another learned potential climbed from 32 copies of the lowest tops. DFT tried 4 of the lowest paths, and a lower one may exist. Moves between sites and conformers are taken to be faster than the step. One calculator jumped between all these structures, which is the likely cause of any warning on its trajectory's energy.", "known_errors": ["Against 15 barriers of small molecules on Ru, Rh, Ir and NiAl, derived from measurements (three are those of functionals that match molecular beams, one of them RPBE), the mean absolute error was 0.41 eV (46% of the mean size) in rev-vdW-DF2, 0.50 (55%) in r²SCAN+rVV10, 0.35 (39%) in optB88-vdW and 0.16 (18%) in RPBE. On average rev-vdW-DF2 put the 7 from the gas 0.56 eV (77%) too low, the 5 splittings on the surface 0.29 eV (31%) too low and the 3 recombinations 0.28 eV (22%) too high. In rev-vdW-DF2, 29 differences between them of over 0.2 eV (0.87 on average) were 58% off, and 86% had the right sign. So rev-vdW-DF2 missed our pass mark (0.2 eV and 25%, with differences under 50% off and 85% right in sign). RPBE met it. Trends between faces are barely tested. No measured case had a halogen, a precursor or a large ligand, or was on Mo or a silicide.", "In all 26 whole reactions that were checked against tabulated enthalpies (of metal halides, carbonyls and RuO₄), all four methods put the way from the gaseous precursor to the film too far uphill, by a mean 1.6 to 1.9 eV a molecule (47% to 57% of the mean size). Their spread doesn't show this error, and how it's shared among the steps is unknown.", "A random 162 steps were searched again on PET-MAD alone, about three times as hard and from another seed. In rev-vdW-DF2 its top was over 0.1 eV lower (about 14% of a typical barrier) in 24, and that much higher in 11. Only 10 of the lower ones were converged saddles that lead to the products, and those were at most 0.5 eV lower.", "As a test of the program alone, VASP made r²SCAN+rVV10 single points on the same structures for 1099 steps of smaller fragments without spin. Its barriers differed from our DFT code's by a mean 0.004 eV (0.6% of their mean size), and by at most 0.03."], "outcome": "The top is a saddle that was converged on DFT's forces, with a negative curvature along its mode. DFT relaxations from its two sides gave the structures before and after it. Those could stop at 0.05 eV/Å, so either may be a shelf and no true minimum.", "top_above_the_reactants_eV": {"rev-vdW-DF2": 0.69, "r²SCAN+rVV10": 0.86, "optB88-vdW": 0.67, "RPBE": 0.57, "range": "0.29 eV, 42% of their mean size (0.19 eV without RPBE)"}, "reaction_energy_eV": {"rev-vdW-DF2": -0.08, "r²SCAN+rVV10": -0.1, "optB88-vdW": -0.09, "RPBE": 0.16, "range": "0.26 eV, 242% of their mean size (0.02 eV without RPBE)", "signs": "differ, but only by RPBE's"}, "rates": {"about": "By transition-state theory, at kT/h over the highest in free energy of the top and the two sides, with no tunnelling, diffusion or count of equivalent paths. Where two fragments meet, a constant is per site, and is to be multiplied by both coverages. The adsorbate's atoms vibrate harmonically on a rigid slab, with imaginary modes and those under 50 cm⁻¹ raised to that, which understates the entropy of what is loosely bound.", "°C": [200, 300, 400], "forward": {"rev-vdW-DF2_zero_point_change_to_the_top_eV": -0.04, "rev-vdW-DF2_prefactor_over_the_top_at_300_°C_per_s": "4.0e+13", "log10_rate_constant_per_s": {"rev-vdW-DF2": [6.6, 7.9, 8.8], "r²SCAN+rVV10": [4.8, 6.4, 7.5], "optB88-vdW": [6.8, 8.1, 8.9], "RPBE": [7.9, 9.0, 9.7], "range": [3.1, 2.6, 2.2], "range_without_RPBE": [2.0, 1.7, 1.4]}}, "backward": {"rev-vdW-DF2_zero_point_change_to_the_top_eV": 0.01, "rev-vdW-DF2_prefactor_over_the_top_at_300_°C_per_s": "1.7e+13", "log10_rate_constant_per_s": {"rev-vdW-DF2": [4.9, 6.4, 7.4], "r²SCAN+rVV10": [2.9, 4.7, 6.0], "optB88-vdW": [5.0, 6.5, 7.5], "RPBE": [8.8, 9.6, 10.2], "range": [5.9, 4.9, 4.2], "range_without_RPBE": [2.1, 1.8, 1.5]}}}, "in_rev-vdW-DF2": {"apart": {"MoN(PF3)3*": "Mo to 3 Mo and 1 N; F to 1 Mo (×3); N to 3 Mo", "MoN(PF3)2*": "Mo to 4 Mo; F to 1 Mo (×3); P to 1 Mo (×2); N to 2 Mo", "PF3*": "F to 1 Mo; P to 2 Mo"}, "along_the_path": {"before": {"eV_against_the_top_on_the_structures_mesh": -0.37, "parting_Mo1–P3_Å": 2.29, "bonded": "Mo to 4 Mo; F to 1 Mo (×2); P to 1 Mo; N to 1 Mo"}, "top": {"eV_against_the_top_on_the_structures_mesh": 0.0, "parting_Mo1–P3_Å": 2.8, "bonded": "Mo to 4 Mo; F to 1 Mo (×2); P to 1 Mo; N to 1 Mo"}, "after": {"eV_against_the_top_on_the_structures_mesh": -0.46, "parting_Mo1–P3_Å": 3.47, "bonded": "Mo to 4 Mo; F to 1 Mo (×2); P to 3 Mo; N to 1 Mo"}}, "at_the_top": {"bonds_to_the_slab_Å": {"Mo1–Mo(s)": [2.87, 2.87, 2.92, 2.94], "F2–Mo(s)": [2.34], "P3–Mo(s)": [2.41], "F4–Mo(s)": [2.35], "N14–Mo(s)": [1.89]}, "own_bonds_Å": {"Mo1–P3": 2.8, "F2–P3": 1.72, "P3–F4": 1.72, "P3–F5": 1.61, "Mo1–P7": 2.36, "F6–P7": 1.58, "P7–F8": 1.59, "P7–F9": 1.6, "Mo1–P11": 2.36, "F10–P11": 1.58, "P11–F12": 1.6, "P11–F13": 1.59, "Mo1–N14": 1.81}, "bader_charge_e": -1.28, "bader_charges_e": {"Mo1": 0.76, "F2": -0.78, "P3": 1.73, "F4": -0.78, "F5": -0.78, "F6": -0.79, "P7": 2.17, "F8": -0.8, "F9": -0.81, "F10": -0.79, "P11": 2.16, "F12": -0.81, "F13": -0.8, "N14": -0.96}, "work_function_eV": {"clean": 4.16, "with_it": 5.01}, "d_band_centre_of_the_bonded_atoms_when_clean_eV": -0.33, "largest_move_of_a_slab_atom_Å": 0.2, "wavenumbers_cm-1": "113i 25 37 38 46 47 50 74 87 97 104 105 140 169 174 178 182 188 210 221 251 260 266 323 328 347 350 395 432 465 473 481 485 514 671 717 753 764 783 795 798 832", "structure_Å": "Mo1 0.00 0.00 1.76; F2 -3.92 -1.31 1.96; P3 -2.79 0.00 1.97; F4 -3.91 1.31 1.96; F5 -2.96 0.00 3.58; F6 -0.60 -1.59 4.80; P7 -0.35 -1.80 3.25; F8 0.89 -2.79 3.39; F9 -1.48 -2.90 3.05; F10 -0.59 1.60 4.80; P11 -0.35 1.80 3.25; F12 -1.48 2.90 3.05; F13 0.89 2.80 3.38; N14 1.81 0.00 1.71; Mo(s) -2.06 0.00 -0.33; Mo(s) 2.22 0.00 -0.14; Mo(s) 0.07 -2.07 -0.23; Mo(s) 0.07 2.06 -0.23; Mo(s) -4.21 -2.07 -0.24; Mo(s) -4.21 2.07 -0.24"}}, "notes": ["Whatever has over nine atoms other than H is in a wider cell than the rest. Each energy is taken against its own cell's clean slab."], "doubts": ["Some of these results are doubtful; see the notes after them."], "notes_on_the_results": {"doubts": ["MoN(PF3)3* had the program's warning on its electronic state: density in vacuum."]}, "run_times": ["a search for a fragment's poses with the learned potential PET-MAD (176 atoms): 2,929 s on 16 vCPUs (Intel Xeon).", "a search for a step's saddles with the learned potential PET-MAD (176 atoms): 6,376 s on 16 vCPUs (Intel Xeon).", "rev-vdW-DF2 search for a saddle and its ends in our DFT code, with the learned potential PET-MAD choosing the steps, 2 runs (176 atoms): 3,159 to 4,893 s each on 16 vCPUs (AMD EPYC, Intel Xeon).", "rev-vdW-DF2 relaxation of a slab in our DFT code (162 atoms): 446 s on 16 vCPUs (Intel Xeon).", "rev-vdW-DF2 single point on a slab in our DFT code, with a search for lower electronic states, 3 runs (162 to 176 atoms): 73 to 1,988 s each on 16 vCPUs (AMD EPYC, Intel Xeon).", "r²SCAN+rVV10 single point on a slab in our DFT code, with a search for lower electronic states, 2 runs (162 to 176 atoms): 229 to 895 s each on 16 vCPUs (AMD EPYC, Intel Xeon).", "optB88-vdW single point on a slab in our DFT code, with a search for lower electronic states, 2 runs (162 to 176 atoms): 88 to 103 s each on 16 vCPUs (AMD EPYC, Intel Xeon).", "RPBE single point on a slab in our DFT code, with a search for lower electronic states, 2 runs (162 to 176 atoms): 68 to 92 s each on 16 vCPUs (AMD EPYC, Intel Xeon).", "searches for saddles and their ends with a learned potential, and not DFT (176 atoms): 37 s on one shared H100.", "rev-vdW-DF2 force constants of an adsorbate by finite differences in our DFT code, 3 runs (176 atoms): 1,719 to 5,656 s each on 16 vCPUs (AMD EPYC, Intel Xeon)."]}